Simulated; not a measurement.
{"formula": "PtS2", "space_group": "P-3m1", "property": "doping limits", "method": {"name": "r²SCAN+rVV10 supercells of the charged native defects, at one k-point, corrected for their size, and set against HSE06's band edges", "program": "VASP 6.6.1, with our DFT code for the band edges and the permittivity, and pydefect 0.10.1 for the correction", "known_error": "Where two crystals' limits differed by 0.75 eV or more, the one with the lower value had reached the higher measured carrier density in 26 of 26 p-type pairs, mostly against three oxides, and 36 of 47 n-type ones, and in wide gaps the limits can be too hopeful by 0.7 eV or more."}, "notes": ["The limits are from vacancies of Pt and S; interstitial Pt and S; the antisites S on Pt and Pt on S. Net charges are in brackets, with any spin. With its electrons paired, each is taken at its usual charges, or, if it has none, at growing charges of both signs, up to one that is too great for it, and beyond 4 only as far as its ions' full charges lead. Unpaired electrons are tried where one of those states has a level for them. A listed state needn't be the defect's stable one anywhere in the gap, and at a high charge may include carriers that the host traps beside it. The supercell has 54 atoms, and its images lie 10.7 Å apart. There, at one mean-value k-point, away from Γ, VASP relaxed 40 defect structures with PBEsol, and then, with r²SCAN+rVV10, each defect's best at each charge that it held. A relaxation stops, often at its first step in the second functional, once it is predicted to gain under 4 meV more in the first or 8 meV in the second, and that gain is counted. One that runs out of steps may have up to 50 meV left. The size correction (after Kumagai and Oba) uses a static permittivity of 9.9 to 19.4 by axis.", "A limit is the Fermi level at which the first of these native defects costs nothing, and says nothing of whether a dopant dissolves or is shallow."], "caution": "The crystal's structure or ground state is in some doubt; see the notes after the results.", "structure": {"cell": {"a": 3.552, "c": 5.127}, "sites": [["Pt", "1a", 0, 0, 0], ["S", "2d", "1/3", "2/3", 0.2391]], "relaxed_in": "r²SCAN+rVV10", "starting_structure": "a measured one from the Crystallography Open Database"}, "values": {"host_band_gap_eV": 1.22, "p_type_limit_above_valence_band_eV": -1.3, "n_type_limit_below_conduction_band_eV": -0.82, "growth_for_these_limits": "the best for each doping"}, "ground_state": {"method": "r²SCAN+rVV10", "program": "our DFT code", "energy_above_hull_meV_per_atom": 0, "magnetic_order": "none"}, "notes_on_the_results": {"notes": ["Aligned by the mean electrostatic potential, HSE06's valence-band top lies 0.21 eV below r²SCAN+rVV10's, and its conduction-band bottom 0.23 eV above r²SCAN+rVV10's, whose gap is 0.77 eV with the supercell's settings. These values leave out spin–orbit coupling, which widens the ground state's gap by 0.05 eV. The chemical potentials are bounded by the crystal's competing phases, calculated in our DFT code with r²SCAN+rVV10 at 0 K. Any lower form of its own formula is ignored.", "p-type limit: −1.30 eV, counted from the valence-band top into the gap, and so inside the band. Only with the Fermi level there would interstitial Pt (2+) and S on Pt (2+) cost nothing. This is in the growth that favours p-type doping most, with chemical potentials, counted from the elements at 0 K, of −0.88 eV for Pt and −0.23 eV for S.", "In that growth, with the Fermi level at the valence-band top, the formation energies, in the order in which the donors would pin it, are 2.60 eV for interstitial Pt (2+), 2.60 eV for S on Pt (2+), 2.11 eV for S on Pt (+, spin 1/2) and 2.42 eV for interstitial Pt (+, spin 1/2). Where a defect costs more at a greater charge, by these energies it never takes that charge with the Fermi level in the gap. Interstitial Pt (2+) has 6 S at 2.41 to 2.58 Å and 2 Pt at 2.86 Å.", "n-type limit: −0.82 eV, counted from the conduction-band bottom into the gap, and so inside the band. Only with the Fermi level there would the Pt vacancy (4−) cost nothing. This is in the growth that favours n-type doping most, with chemical potentials, counted from the elements at 0 K, of −0.74 eV for Pt and −0.30 eV for S, in equilibrium with solid PtS from the Materials Project.", "In that growth, with the Fermi level at the conduction-band bottom, the formation energies, in the order in which the acceptors would pin it, are 3.27 eV for the Pt vacancy (4−), 2.76 eV for the Pt vacancy (3−, spin 1/2), 1.97 eV for the S vacancy (2−), 2.75 eV for the Pt vacancy (2−), 1.40 eV for the S vacancy (−, spin 1/2), 3.27 eV for S on Pt (2−) and 3.13 eV for the Pt vacancy (−, spin 1/2). Where a defect costs more at a greater charge, by these energies it never takes that charge with the Fermi level in the gap. Around the Pt vacancy (4−), its 6 nearest S (at first 2.39 Å away) move about 0.1 Å outwards.", "The S vacancy (2+), the S vacancy (+), interstitial Pt (4+), interstitial Pt (3+), S on Pt (4+), S on Pt (3+), Pt on S (2+) and Pt on S (+) are left out, since each doesn't hold that charge here, and takes electrons from the valence band or from distant atoms. Interstitial S (2−), interstitial S (−), S on Pt (4−), S on Pt (−), S on Pt (3−), Pt on S (2−) and Pt on S (−) are left out, since each doesn't hold that charge here, and gives electrons to the conduction band or to distant atoms. Whether a defect holds a charge was tested only in PBEsol or r²SCAN, so a state that is left out might be held with the Fermi level between r²SCAN's band edge and HSE06's. Both limits lie beyond r²SCAN's own band edges, so such a state could pin the Fermi level sooner. A hole or an electron in a wide orbital that is made of a band's own states is taken to move with that band's edge from r²SCAN to HSE06. The formation energies above include that change, which is 0.42 eV for interstitial Pt (2+), 0.42 eV for S on Pt (2+), 0.47 eV for the S vacancy (2−), 0.47 eV for the Pt vacancy (4−) and 0.47 eV for S on Pt (2−). Far inside a band, a charge state that wasn't calculated can form first. So may one that the defect doesn't hold at the band's edge. Such a limit can therefore be too hopeful, by up to about 1 eV.", "The remaining notes are on the crystal's structure and ground state.", "At its size, the gap in r²SCAN+rVV10 is typically 20 to 40% too narrow, by our tests, and can be under half the real one."]}, "run_times": {"this_property": ["Our DFT code, r²SCAN single point, 2 runs (3 atoms): 2 s (240 k-points) and 7 s (864 k-points) on 4 vCPUs (Intel Xeon).", "Our DFT code, r²SCAN single point with band energies, 4 runs (3 atoms): from 2 s (384 k-points, bands at 4 k-points) to 11 s (450 k-points, bands at 232 k-points) on 4 vCPUs, summing to 23 s.", "Our DFT code, HSE06 single point with band energies (3 atoms, 288 k-points, bands at 3 k-points): 16 s on 16 vCPUs (AMD EPYC).", "Our DFT code, HSE06 single point (3 atoms, 288 k-points): 7 s on 16 vCPUs (AMD EPYC).", "Our DFT code, r²SCAN DFPT Γ-point phonons, permittivity and Born charges with their ground state (3 atoms, 450 k-points, 576-point k-mesh for the field's response in a reduced basis): 79 s on 4 vCPUs (AMD EPYC).", "pydefect, finite-size charge corrections, 52 runs: 2 to 3 s each on 4 vCPUs, summing to 1.9 min.", "Its runs, timed or not, include those on the perfect crystal, and any on an element, but not those behind its hull of competing phases."]}}